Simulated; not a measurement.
{"formula": "Sr3ZnAl3Ge2", "space_group": "P-62m", "property": "orbital make-up of the electronic states", "method": {"name": "r²SCAN, with Löwdin's projections of the states", "program": "our DFT code", "known_error": "In our tests on 61 crystals, our DFT code and VASP agreed within 0.05 eV on a centre and 1 point on a share nine times in ten, but another choice of orbitals often changes a share by 10 to 60% of itself, and typically moves a centre by 0.1 eV, or by 0.3 for an early metal's d and 0.7 for a metal's p."}, "notes": ["Our DFT code projects the states on free atoms' orbitals, made orthogonal by Löwdin's method, and our own script averages over energy, so counts and shares are approximate.", "A shell's centre is the mean energy of the middle 80% of its filled states, over all its element's atoms, and its marks are the means around their 10% and 90% points. Its count includes its share of the bonds, so a formally empty shell has one too.", "In our tests against measurement (in arXiv:1505.05245 and arXiv:2007.11150), r²SCAN put the d states of Zn and Cd 1.6 to 3.2 eV too high.", "Energies are from the Fermi level, and states are counted down to −17 eV. A shell may have gaps between its marks, so its centre is a mean and needn't be a level. Weight in a distant band can pull a mark far out, and the centre too.", "Densities of states are of both spins, and are converged to about 5%, except beside narrow peaks and in dips. Those at the Fermi level are averaged over about 0.1 eV, so beside a steep edge they take in its tail.", "The rest of the states lies in shells that aren't named, such as most elements' outer s, or in no orbital, as between the atoms. Most metals' empty p shells aren't projected on, so their neighbours' counts and shares take in part of that weight.", "The empty d shell of Sr is projected on for the shares, and not for the counts.", "The d shell of Sr is wide enough to take in part of the neighbours' states, so its weight at the Fermi level can be too high."], "values": {"filled_shells": {"Zn 3d": {"electrons_per_atom": 9.9, "centre_eV": -7.6, "lower_mark_eV": -7.7, "upper_mark_eV": -7.5}, "Al 3p": {"electrons_per_atom": 2.5, "centre_eV": -2.8, "lower_mark_eV": -7.3, "upper_mark_eV": -0.8}, "Ge 4s": {"electrons_per_atom": 1.6, "centre_eV": -8.24, "lower_mark_eV": -9.2, "upper_mark_eV": -4.2}, "Ge 4p": {"electrons_per_atom": 3.5, "centre_eV": -2.05, "lower_mark_eV": -4.6, "upper_mark_eV": -0.8}}, "states_at_the_fermi_level_per_eV_per_atom": 0.33, "mean_states_per_eV_per_atom_in_ranges_from_the_fermi_level": {"−1.5 to 0 eV": 0.5, "−0.3 to 0 eV": 0.22, "0 to 0.3 eV": 0.42, "0 to 1.5 eV": 0.35}, "shares_at_the_fermi_level_percent": {"Al 3p": 35, "Sr 4d": 28, "Ge 4p": 17, "Ge 4s": 3, "Zn 3d": 1, "the rest": 15}, "states_at_the_fermi_level_per_eV_per_atom_of_its_element": {"Sr 4d": 0.28, "Zn 3d": 0.021, "Al 3p": 0.35, "Ge 4s": 0.045, "Ge 4p": 0.26}}, "structure": {"cell": {"a": 7.324, "c": 4.587}, "sites": [["Sr", "3f", 0.4194, 0, 0], ["Zn", "1a", 0, 0, 0], ["Al", "3g", 0.7652, 0, 0.5], ["Ge", "2d", "1/3", "2/3", 0.5]], "relaxed_in": "r²SCAN", "starting_structure": "a calculated one from the Alexandria database"}, "ground_state": {"method": "r²SCAN", "program": "our DFT code", "energy_above_hull_meV_per_atom": 109, "magnetic_order": "none"}, "notes_on_the_results": {"notes": ["Within 1.5 eV of the Fermi level the density of states, per eV and atom and averaged over about 0.1 eV, is highest (1.12) at −1.25 eV. It stays above half of that from −1.58 to −0.93 eV, which reaches beyond those 1.5 eV. Within 1.5 eV of the Fermi level it is lowest (0.19) at −0.30 eV."]}, "run_times": {"this_property": ["Our DFT code, r²SCAN single point with density of states, 2 runs (9 atoms, 288 k-points, 1,694-point k-mesh for the density of states): 24 s each on 16 vCPUs (AMD EPYC).", "Of these, the runs added for the analysis of the shells (methods run: r²SCAN) used 6.4 vCPU-minutes.", "Of these, the runs added for the analysis of the Fermi level (methods run: r²SCAN) used 6.4 vCPU-minutes.", "A calculation may also rest on runs that weren't added for it."]}}